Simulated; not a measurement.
{"formula": "UHTe2", "space_group": "R3m", "property": "magnetic ground state among collinear orders", "method": {"name": "r²SCAN+rVV10", "program": "dft", "known_error": "On compounds of Ce, Yb and the actinides in our tests, it told rightly whether a magnet has a net moment or is an antiferromagnet in 29 of 41, and gave moments to 30 of 43 that have no magnetic order. Its competing phases and elements may have used any of our builds. Put on one zero, their energies agreed within 0.13 meV per atom in nine of ten, but about one magnetic run in fifty ended in another state."}, "notes": ["The moments are spins alone, and a site's is that within a sphere whose radius is about 0.4 of its atom's shortest bond.", "A label such as Te1 counts that element's sites, in the structure's order.", "The values with spin–orbit coupling rest on a further run, with no atom moved and the spins started along c. All the others leave it out. A small change in an actinide's spin doesn't show that the coupling matters little.", "A partly filled 5f shell has several states in r²SCAN, and a calculation can end in one that is up to 0.1 eV per atom above the lowest, with another gap and another ranking of the magnetic orders.", "The moments on uranium are the spins alone, without the orbital moment, which opposes the spin and is usually as large or larger. The real moments on uranium, and their order, may be quite different, or they may vanish.", "r²SCAN puts the filled 5f levels of uranium too high and the empty ones too low, so the real gap may be much wider than r²SCAN's.", "The ground state's two gaps alone don't show whether spin–orbit coupling has inverted the bands."], "caution": "Some of these results are doubtful; see the notes after them.", "values": {"magnetic_order": "antiferromagnetic", "kind_of_order_is_decided_in_this_method": true, "net_moment_μB_per_formula_unit": 0.0, "site_moments_μB": {"U": [1.31, -1.31], "Te1": [0.05, -0.05], "Te2": [0.05, -0.05]}, "with_spin_orbit": {"sizes_of_spin_moments_μB": {"U": 1.15}}, "without_it_on_the_same_k_points": {"sizes_of_spin_moments_μB": {"U": 1.31}}}, "structure": {"cell": {"a": 3.928, "c": 22.121}, "sites": [["U", "3a", 0, 0, 0], ["H", "3a", 0, 0, 0.3332], ["Te", "3a", 0, 0, 0.5742], ["Te", "3a", 0, 0, 0.7587]], "relaxed_in": "r²SCAN+rVV10", "starting_structure": "a calculated one from the Alexandria database"}, "ground_state": {"method": "r²SCAN+rVV10", "program": "dft", "energy_above_hull_meV_per_atom": 94}, "notes_on_the_results": {"notes": ["By their coarse meshes of k-points, the list's energies can be several meV off.", "The crystal's relaxation began in space group Cm with 4 atoms in the primitive cell, and ended within 0.03 Å of the higher symmetry of space group R3m.", "Spins are opposed in 2/3 of the U–U pairs at 3.93 Å. The spins form (110) layers 2.0 Å apart, two up and two down.", "This is the lowest state found from six collinear starts. The list's distances and energies, per U, are from rougher runs with fewer k-points, on the structure relaxed from parallel spins. With the two compared states relaxed and with the full k-points, this state lies 5.6 meV per U below parallel spins. The order that is lowest in the list ends 2.4 meV per U above this one. The list leaves out further states, from +11.4 up.", "In its magnetic order, a distortion strains the crystal by up to 0.2% and shifts atoms by up to 0.02 Å, which is averaged out in the structure that is given."]}}